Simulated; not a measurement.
{"material": "MgSe₀.₇₅Te₀.₂₅/AlSb on InAs(110)", "family": "junctions between semiconductors of different families", "design": {"substrate": "InAs", "face": "110", "first": "MgSe0.75Te0.25", "second": "AlSb"}, "junction": "MgSe₀.₇₅Te₀.₂₅/AlSb on InAs(110)", "substrate": "InAs", "face": "110", "method": "VASP. Each layer is strained to the substrate's lattice and relaxed in r²SCAN+rVV10. Its band edges are HSE06's, plus the shift that spin–orbit coupling gives the valence edge in r²SCAN. A superlattice of the two, relaxed in r²SCAN, lines them up. An alloy's conduction edge is the centre of its lowest unfolded valley. Its valence edge comes from the centre of its cell's three top levels, split again by the standard three-band formula, with its parents' calculated splitting under this strain and the cell's own strength of spin–orbit coupling.", "check_against_measurements": {"summary": "Against 14 measured junctions between families, the barrier for holes missed by 0.38 eV on average and by up to 0.75. Ten have germanium or its tin alloy as one side, six of them from one laboratory, and all ten steps came out too large in size. Only two join a III–V to a II–VI, and both came out about 0.2 eV too small. The other two, with silicon and copper chloride, came out 0.6 eV too small, and silicon-rich layers were left out of these rules after that was seen. Ten were measured on (001), where the offset depends on the interface's make-up, and all were calculated on (110). Barriers for electrons missed by 0.34 on average, their changes were no better than predicting none, and the gaps weren't scored.", "properties": {"barrier for holes": {"bar": "missed, with values 0.38 eV off on average against a bar of 0.34, though its error in a change is 0.17 where predicting no change has 0.49", "least_change_taken_as_resolved": "0.65 eV"}}, "failed": {"barrier for electrons": "an error in a change of 0.34 eV, against a bar of 0.17 and 0.33 for predicting no change"}}, "limits": "The atoms are at rest and the interfaces abrupt. Each layer is taken as coherent and uniform, whether or not it could be grown so. This method's gaps are mostly too small, by up to about 0.3 eV in cubic III–V compounds, 0.5 in cubic II–VI ones and 0.9 in ZnO, so it can close a narrow gap that is really open. Real interfaces between families mix and dope each other, which is left out. Against the centre of the top levels in cells of 256 atoms, in r²SCAN without spin–orbit coupling, an alloy's valence edge was mostly within 0.04 eV, but up to 0.12 too low in alloys of very unlike anions, whose highest, partly localised level lay up to 0.18 above it. The small cell also mixes the valleys, so the conduction edge can lie 0.3 eV above the cell's lowest level, and is then uncertain by about 0.1.", "definition": "A barrier is the step in energy that a carrier meets in passing from the first layer into the second, as the mean of the superlattice's two interfaces. For electrons it is the second layer's conduction edge less the first's, and for holes the first layer's valence edge less the second's.", "barriers_eV": {"HSE06": {"electrons": 0.317, "holes": -1.812}, "HSE06 with spin–orbit coupling": {"electrons": 0.317, "holes": -1.841}}, "alignment_as_calculated": "of type II, with electrons in the first layer and holes in the second, whose edges lie 1.05 eV apart, though its smaller barrier is near enough to zero for the method's error to change the type", "first_layer": {"material": "MgSe0.75Te0.25", "cell": "one special quasirandom structure of 32 atoms", "unstrained_a_by_Vegards_law_A": 6.063, "mean_strain_in_plane_percent": 0.38, "strain_along_growth_axis_percent": -0.32, "mean_tensile_stress_in_plane_GPa": 0.4, "mean_bond_lengths_A": {"Mg–Se": 2.59, "Mg–Te": 2.759}, "band_gap_eV": {"HSE06": 3.046, "HSE06 with spin–orbit coupling": 2.886}, "HSE06_valleys_above_conduction_edge_eV": {"Γ": [0.0], "X": [0.67, 0.67, 0.66], "Δ": [0.84, 0.85, 0.83], "L": [1.43, 1.43, 1.47, 1.47]}, "splitting_of_top_two_valence_bands_from_its_parents_under_this_strain_eV": 0.027, "small_cells_own_highest_level_above_the_valence_edge_eV": 0.135, "structure_before_relaxing": {"cell_A": [[8.607, 0.0, 0.0], [0.0, 12.172, 0.0], [0.0, 0.0, 8.555]], "symbols": ["Mg", "Se", "Mg", "Se", "Mg", "Se", "Mg", "Se", "Mg", "Se", "Mg", "Se", "Mg", "Te", "Mg", "Se", "Mg", "Se", "Mg", "Se", "Mg", "Te", "Mg", "Te", "Mg", "Se", "Mg", "Se", "Mg", "Te", "Mg", "Se"], "positions_A": [[0.0, 0.0, 1.069], [0.0, 1.522, 3.208], [2.152, 3.043, 3.208], [2.152, 4.564, 1.069], [0.0, 0.0, 5.347], [0.0, 1.522, 7.486], [2.152, 3.043, 7.486], [2.152, 4.564, 5.347], [0.0, 6.086, 1.069], [0.0, 7.608, 3.208], [2.152, 9.129, 3.208], [2.152, 10.65, 1.069], [0.0, 6.086, 5.347], [0.0, 7.608, 7.486], [2.152, 9.129, 7.486], [2.152, 10.65, 5.347], [4.303, 0.0, 1.069], [4.303, 1.522, 3.208], [6.455, 3.043, 3.208], [6.455, 4.564, 1.069], [4.303, 0.0, 5.347], [4.303, 1.522, 7.486], [6.455, 3.043, 7.486], [6.455, 4.564, 5.347], [4.303, 6.086, 1.069], [4.303, 7.608, 3.208], [6.455, 9.129, 3.208], [6.455, 10.65, 1.069], [4.303, 6.086, 5.347], [4.303, 7.608, 7.486], [6.455, 9.129, 7.486], [6.455, 10.65, 5.347]]}, "structure_after_relaxing": {"cell_A": [[8.607, 0.0, 0.0], [0.0, 12.172, 0.0], [0.0, 0.0, 8.547]], "symbols": ["Mg", "Se", "Mg", "Se", "Mg", "Se", "Mg", "Se", "Mg", "Se", "Mg", "Se", "Mg", "Te", "Mg", "Se", "Mg", "Se", "Mg", "Se", "Mg", "Te", "Mg", "Te", "Mg", "Se", "Mg", "Se", "Mg", "Te", "Mg", "Se"], "positions_A": [[0.007, -0.004, 1.089], [0.038, 1.483, 3.192], [2.149, 2.993, 3.192], [2.131, 4.54, 1.122], [-0.004, 0.019, 5.325], [0.033, 1.474, 7.498], [2.045, 3.124, 7.489], [2.141, 4.518, 5.291], [0.002, 6.024, 1.195], [0.027, 7.653, 3.185], [2.149, 9.134, 3.189], [2.125, 10.69, 1.131], [0.114, 6.098, 5.217], [-0.008, 7.645, 7.496], [2.126, 9.376, 7.468], [2.128, 10.703, 5.261], [4.301, -0.108, 1.192], [4.282, 1.508, 3.174], [6.479, 2.863, 3.105], [6.479, 4.533, 1.137], [4.301, -0.057, 5.198], [4.282, 1.484, 7.492], [6.578, 3.016, 7.604], [6.467, 4.525, 5.3], [4.304, 5.98, 1.196], [4.294, 7.649, 3.188], [6.48, 9.099, 3.199], [6.481, 10.68, 1.132], [4.191, 6.093, 5.243], [4.263, 7.641, 7.519], [6.426, 9.338, 7.464], [6.471, 10.695, 5.263]]}}, "second_layer": {"material": "AlSb", "cell": "four atoms", "unstrained_a_by_Vegards_law_A": 6.165, "mean_strain_in_plane_percent": -1.28, "strain_along_growth_axis_percent": 0.83, "mean_tensile_stress_in_plane_GPa": -1.6, "mean_bond_lengths_A": {"Al–Sb": 2.654}, "band_gap_eV": {"HSE06": 1.551, "HSE06 with spin–orbit coupling": 1.362}, "HSE06_valleys_above_conduction_edge_eV": {"X": [0.13, 0.13, 0.0], "Δ": [0.12, 0.12, 0.01], "L": [0.44, 0.44, 0.24, 0.24], "Γ": [0.73]}, "r2SCAN_splitting_of_top_two_valence_bands_eV": 0.107, "structure_before_relaxing": {"cell_A": [[4.303, 0.0, 0.0], [0.0, 6.086, 0.0], [0.0, 0.0, 4.393]], "symbols": ["Al", "Sb", "Al", "Sb"], "positions_A": [[0.0, 0.0, 1.098], [0.0, 1.522, 3.295], [2.152, 3.043, 3.295], [2.152, 4.564, 1.098]]}, "structure_after_relaxing": {"cell_A": [[4.303, 0.0, 0.0], [0.0, 6.086, 0.0], [0.0, 0.0, 4.396]], "symbols": ["Al", "Sb", "Al", "Sb"], "positions_A": [[-0.0, 0.01, 1.099], [0.0, 1.511, 3.297], [2.152, 3.053, 3.297], [2.152, 4.554, 1.099]]}}, "superlattice_before_relaxing": {"cell_A": [[8.607, 0.0, 0.0], [0.0, 12.172, 0.0], [0.0, 0.0, 34.676]], "symbols": ["Mg", "Se", "Mg", "Se", "Mg", "Se", "Mg", "Se", "Mg", "Se", "Mg", "Se", "Mg", "Te", "Mg", "Se", "Mg", "Se", "Mg", "Se", "Mg", "Te", "Mg", "Te", "Mg", "Se", "Mg", "Se", "Mg", "Te", "Mg", "Se", "Mg", "Se", "Mg", "Se", "Mg", "Se", "Mg", "Se", "Mg", "Se", "Mg", "Se", "Mg", "Te", "Mg", "Se", "Mg", "Se", "Mg", "Se", "Mg", "Te", "Mg", "Te", "Mg", "Se", "Mg", "Se", "Mg", "Te", "Mg", "Se", "Al", "Sb", "Al", "Sb", "Al", "Sb", "Al", "Sb", "Al", "Sb", "Al", "Sb", "Al", "Sb", "Al", "Sb", "Al", "Sb", "Al", "Sb", "Al", "Sb", "Al", "Sb", "Al", "Sb", "Al", "Sb", "Al", "Sb", "Al", "Sb", "Al", "Sb", "Al", "Sb", "Al", "Sb", "Al", "Sb", "Al", "Sb", "Al", "Sb", "Al", "Sb", "Al", "Sb", "Al", "Sb", "Al", "Sb", "Al", "Sb", "Al", "Sb", "Al", "Sb", "Al", "Sb", "Al", "Sb", "Al", "Sb"], "positions_A": [[0.007, 12.168, 1.089], [0.038, 1.483, 3.192], [2.149, 2.993, 3.192], [2.131, 4.54, 1.122], [8.603, 0.019, 5.325], [0.033, 1.474, 7.498], [2.045, 3.124, 7.489], [2.141, 4.518, 5.291], [0.002, 6.024, 1.195], [0.027, 7.653, 3.185], [2.149, 9.134, 3.189], [2.125, 10.69, 1.131], [0.114, 6.098, 5.217], [8.599, 7.645, 7.496], [2.126, 9.376, 7.468], [2.128, 10.703, 5.261], [4.301, 12.064, 1.192], [4.282, 1.508, 3.174], [6.479, 2.863, 3.105], [6.479, 4.533, 1.137], [4.301, 12.115, 5.198], [4.282, 1.484, 7.492], [6.578, 3.016, 7.604], [6.467, 4.525, 5.3], [4.304, 5.98, 1.196], [4.294, 7.649, 3.188], [6.48, 9.099, 3.199], [6.481, 10.68, 1.132], [4.191, 6.093, 5.243], [4.263, 7.641, 7.519], [6.426, 9.338, 7.464], [6.471, 10.695, 5.263], [0.007, 12.168, 9.635], [0.038, 1.483, 11.738], [2.149, 2.993, 11.739], [2.131, 4.54, 9.669], [8.603, 0.019, 13.872], [0.033, 1.474, 16.045], [2.045, 3.124, 16.036], [2.141, 4.518, 13.838], [0.002, 6.024, 9.742], [0.027, 7.653, 11.732], [2.149, 9.134, 11.735], [2.125, 10.69, 9.678], [0.114, 6.098, 13.763], [8.599, 7.645, 16.043], [2.126, 9.376, 16.015], [2.128, 10.703, 13.808], [4.301, 12.064, 9.739], [4.282, 1.508, 11.721], [6.479, 2.863, 11.652], [6.479, 4.533, 9.684], [4.301, 12.115, 13.744], [4.282, 1.484, 16.039], [6.578, 3.016, 16.151], [6.467, 4.525, 13.846], [4.304, 5.98, 9.743], [4.294, 7.649, 11.735], [6.48, 9.099, 11.746], [6.481, 10.68, 9.679], [4.191, 6.093, 13.79], [4.263, 7.641, 16.066], [6.426, 9.338, 16.011], [6.471, 10.695, 13.81], [8.607, 0.01, 18.193], [8.607, 1.511, 20.39], [2.152, 3.053, 20.39], [2.152, 4.554, 18.193], [8.607, 0.01, 22.588], [8.607, 1.511, 24.786], [2.152, 3.053, 24.786], [2.152, 4.554, 22.588], [8.607, 0.01, 26.984], [8.607, 1.511, 29.182], [2.152, 3.053, 29.182], [2.152, 4.554, 26.984], [8.607, 0.01, 31.379], [8.607, 1.511, 33.577], [2.152, 3.053, 33.577], [2.152, 4.554, 31.379], [8.607, 6.096, 18.193], [8.607, 7.597, 20.39], [2.152, 9.139, 20.39], [2.152, 10.64, 18.193], [8.607, 6.096, 22.588], [8.607, 7.597, 24.786], [2.152, 9.139, 24.786], [2.152, 10.64, 22.588], [8.607, 6.096, 26.984], [8.607, 7.597, 29.182], [2.152, 9.139, 29.182], [2.152, 10.64, 26.984], [8.607, 6.096, 31.379], [8.607, 7.597, 33.577], [2.152, 9.139, 33.577], [2.152, 10.64, 31.379], [4.303, 0.01, 18.193], [4.303, 1.511, 20.39], [6.455, 3.053, 20.39], [6.455, 4.554, 18.193], [4.303, 0.01, 22.588], [4.303, 1.511, 24.786], [6.455, 3.053, 24.786], [6.455, 4.554, 22.588], [4.303, 0.01, 26.984], [4.303, 1.511, 29.182], [6.455, 3.053, 29.182], [6.455, 4.554, 26.984], [4.303, 0.01, 31.379], [4.303, 1.511, 33.577], [6.455, 3.053, 33.577], [6.455, 4.554, 31.379], [4.303, 6.096, 18.193], [4.303, 7.597, 20.39], [6.455, 9.139, 20.39], [6.455, 10.64, 18.193], [4.303, 6.096, 22.588], [4.303, 7.597, 24.786], [6.455, 9.139, 24.786], [6.455, 10.64, 22.588], [4.303, 6.096, 26.984], [4.303, 7.597, 29.182], [6.455, 9.139, 29.182], [6.455, 10.64, 26.984], [4.303, 6.096, 31.379], [4.303, 7.597, 33.577], [6.455, 9.139, 33.577], [6.455, 10.64, 31.379]]}, "superlattice_after_relaxing": {"cell_A": [[8.607, 0.0, 0.0], [0.0, 12.172, 0.0], [0.0, 0.0, 34.676]], "symbols": ["Mg", "Se", "Mg", "Se", "Mg", "Se", "Mg", "Se", "Mg", "Se", "Mg", "Se", "Mg", "Te", "Mg", "Se", "Mg", "Se", "Mg", "Se", "Mg", "Te", "Mg", "Te", "Mg", "Se", "Mg", "Se", "Mg", "Te", "Mg", "Se", "Mg", "Se", "Mg", "Se", "Mg", "Se", "Mg", "Se", "Mg", "Se", "Mg", "Se", "Mg", "Te", "Mg", "Se", "Mg", "Se", "Mg", "Se", "Mg", "Te", "Mg", "Te", "Mg", "Se", "Mg", "Se", "Mg", "Te", "Mg", "Se", "Al", "Sb", "Al", "Sb", "Al", "Sb", "Al", "Sb", "Al", "Sb", "Al", "Sb", "Al", "Sb", "Al", "Sb", "Al", "Sb", "Al", "Sb", "Al", "Sb", "Al", "Sb", "Al", "Sb", "Al", "Sb", "Al", "Sb", "Al", "Sb", "Al", "Sb", "Al", "Sb", "Al", "Sb", "Al", "Sb", "Al", "Sb", "Al", "Sb", "Al", "Sb", "Al", "Sb", "Al", "Sb", "Al", "Sb", "Al", "Sb", "Al", "Sb", "Al", "Sb", "Al", "Sb", "Al", "Sb", "Al", "Sb"], "positions_A": [[0.006, 11.987, 1.094], [0.025, 1.313, 3.19], [2.151, 2.791, 3.142], [2.155, 4.428, 1.102], [8.607, -0.139, 5.309], [0.028, 1.318, 7.469], [2.043, 2.955, 7.421], [2.134, 4.344, 5.222], [0.004, 5.925, 1.09], [0.021, 7.489, 3.15], [2.146, 8.949, 3.151], [2.153, 10.51, 1.064], [0.114, 5.934, 5.172], [8.619, 7.467, 7.458], [2.154, 9.187, 7.417], [2.126, 10.531, 5.212], [4.3, 11.987, 1.047], [4.28, 1.313, 3.135], [6.458, 2.69, 2.991], [6.453, 4.434, 1.052], [4.305, 11.929, 5.169], [4.282, 1.323, 7.442], [6.57, 2.863, 7.513], [6.47, 4.352, 5.19], [4.301, 5.937, 1.105], [4.283, 7.489, 3.183], [6.462, 8.911, 3.181], [6.456, 10.502, 1.096], [4.188, 5.904, 5.199], [4.294, 7.467, 7.465], [6.455, 9.17, 7.414], [6.483, 10.528, 5.217], [0.014, 12.002, 9.6], [0.021, 1.321, 11.699], [2.143, 2.803, 11.654], [2.135, 4.367, 9.598], [8.606, -0.159, 13.823], [0.032, 1.332, 16.011], [2.031, 3.013, 15.939], [2.133, 4.354, 13.72], [0.003, 5.84, 9.702], [0.014, 7.479, 11.692], [2.141, 8.947, 11.652], [2.129, 10.52, 9.61], [0.111, 5.927, 13.728], [8.618, 7.517, 16.007], [2.153, 9.255, 15.938], [2.127, 10.533, 13.706], [4.294, 11.906, 9.691], [4.279, 1.329, 11.696], [6.458, 2.711, 11.569], [6.472, 4.368, 9.6], [4.301, 11.925, 13.726], [4.276, 1.373, 15.999], [6.581, 2.897, 16.103], [6.47, 4.356, 13.762], [4.301, 5.816, 9.688], [4.288, 7.473, 11.69], [6.465, 8.927, 11.663], [6.48, 10.522, 9.613], [4.189, 5.897, 13.731], [4.288, 7.511, 15.987], [6.45, 9.227, 15.914], [6.476, 10.534, 13.699], [8.617, 0.151, 18.221], [8.603, 1.694, 20.4], [2.147, 3.237, 20.447], [2.136, 4.638, 18.2], [8.606, 0.175, 22.601], [8.607, 1.681, 24.808], [2.151, 3.228, 24.85], [2.154, 4.732, 22.65], [8.607, 0.189, 27.017], [8.608, 1.684, 29.22], [2.151, 3.23, 29.268], [2.151, 4.725, 27.057], [8.608, 0.204, 31.428], [8.604, 1.629, 33.662], [2.15, 3.158, 33.638], [2.151, 4.733, 31.48], [8.611, 6.174, 18.33], [8.604, 7.773, 20.445], [2.145, 9.317, 20.447], [2.137, 10.777, 18.242], [8.606, 6.27, 22.643], [8.607, 7.775, 24.837], [2.151, 9.317, 24.858], [2.153, 10.807, 22.652], [8.607, 6.27, 27.03], [8.608, 7.776, 29.221], [2.151, 9.319, 29.264], [2.151, 10.817, 27.058], [8.608, 6.289, 31.417], [8.605, 7.708, 33.647], [2.151, 9.23, 33.619], [2.152, 10.82, 31.474], [4.298, 0.087, 18.342], [4.305, 1.702, 20.449], [6.459, 3.245, 20.477], [6.466, 4.652, 18.244], [4.303, 0.181, 22.634], [4.302, 1.684, 24.833], [6.455, 3.224, 24.861], [6.452, 4.734, 22.673], [4.303, 0.184, 27.028], [4.303, 1.687, 29.22], [6.456, 3.227, 29.259], [6.456, 4.727, 27.058], [4.303, 0.203, 31.419], [4.307, 1.637, 33.64], [6.458, 3.165, 33.603], [6.456, 4.739, 31.456], [4.295, 6.148, 18.295], [4.305, 7.775, 20.405], [6.461, 9.328, 20.424], [6.472, 10.786, 18.207], [4.303, 6.281, 22.621], [4.302, 7.774, 24.828], [6.455, 9.316, 24.853], [6.452, 10.805, 22.642], [4.303, 6.27, 27.024], [4.303, 7.775, 29.219], [6.456, 9.319, 29.268], [6.456, 10.816, 27.057], [4.303, 6.288, 31.42], [4.306, 7.709, 33.651], [6.457, 9.238, 33.635], [6.456, 10.821, 31.481]]}, "run_times": ["r²SCAN+rVV10 relaxation of a strained layer in VASP, 2 runs (4 to 32 atoms): 101 to 5,682 s each on 16 vCPUs (AMD EPYC).", "r²SCAN and HSE06 levels of a strained layer in VASP, 2 runs (4 to 32 atoms): 68 to 985 s each on 16 vCPUs (AMD EPYC).", "r²SCAN levels of a strained layer, without and with spin–orbit coupling, in VASP, 2 runs (4 to 32 atoms): 26 to 893 s each on 16 vCPUs (AMD EPYC).", "r²SCAN relaxation of the superlattice in VASP (128 atoms): 2,283 s on 60 vCPUs (AMD EPYC)."]}